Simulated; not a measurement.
{"formula": "CaZrN2", "space_group": "R-3m", "property": "dielectric response", "method": {"name": "r²SCAN perturbation theory, at 0 K", "program": "dft", "known_error": "In our tests against measurements, in r²SCAN, electronic permittivities over 5, in transition metals' compounds, were typically 16% too high (12 crystals), and static ones over 40 were from 6 to 130% too high, the largest worst (8, mostly measured at room temperature)."}, "notes": ["In our tests on crystals that have gaps under 1.5 eV and no Pb or Bi, the electronic permittivity was up to 40% off.", "The indices and the reflectance, at normal incidence, hold well below the gap and above the vibrations, and the polarisability is by Clausius and Mossotti's relation. A single permittivity is a mean over directions, and the single index and the reflectance follow from the mean electronic permittivity. The principal indices are listed lowest first, and the birefringence is their spread.", "Tensors have x along a and y in the plane of a and b, and a Born tensor is that of the atom at its site's listed position, with a row for each direction of the field.", "The listed frequencies are harmonic, at Γ and transverse, with each degenerate set given once. Stability away from Γ wasn't calculated."], "caution": "Some of these results are doubtful; see the notes after them.", "values": {"static_permittivity": 77.7, "electronic_permittivity": 8.59, "ionic_permittivity": 69.2, "refractive_index": 2.93, "principal_refractive_indices": [2.721, 3.031, 3.031], "birefringence": 0.311, "reflectance_below_the_gap": 0.241, "electronic_polarisability_Å3_per_formula_unit": 9.09, "static_permittivity_tensor": [[102, 0, 0], [0, 102, 0], [0, 0, 29.6]], "electronic_permittivity_tensor": [[9.19, 0, 0], [0, 9.19, 0], [0, 0, 7.4]], "born_charges_e": [{"site": "Ca", "mean": 2.67, "tensor": [[2.26, 0, 0], [0, 2.26, 0], [0, 0, 3.49]]}, {"site": "Zr", "mean": 5.43, "tensor": [[6.43, 0, 0], [0, 6.43, 0], [0, 0, 3.45]]}, {"site": "N", "mean": -4.05, "tensor": [[-4.34, 0, 0], [0, -4.34, 0], [0, 0, -3.47]]}], "infrared_active_frequencies_cm-1": [132, 240, 285, 402], "permittivity_that_each_adds": [38.3, 23.5, 6.65, 0.77], "other_optical_frequencies_cm-1": [438, 615], "highest_polar_longitudinal_frequency_cm-1": 613}, "structure": {"cell": {"a": 3.31, "c": 16.788}, "sites": [["Ca", "3a", 0, 0, 0], ["Zr", "3b", 0, 0, 0.5], ["N", "6c", 0, 0, 0.2383]], "relaxed_in": "r²SCAN", "starting_structure": "a calculated one from the Materials Project"}, "ground_state": {"method": "r²SCAN", "program": "dft", "energy_above_hull_meV_per_atom": 0, "magnetic_order": "none"}, "notes_on_the_results": {"notes": ["The k-mesh may be coarse for the vibrations. It wasn't refined further, since a small error in their forces would change the static permittivity by under 4%.", "The least direct gap is only 1.47 eV in r²SCAN, whose gaps are usually too narrow, so the electronic permittivity and the figures that grow with it may be too large. In our tests r²SCAN's ε∞ was 7% above measurement in GaAs, but 29% in Cu₂O, whose band edge has d states.", "Of the 69.2 that the ions add to the mean permittivity, 38.3 comes from the vibration at 132 cm⁻¹ (kinetic energy 43% Zr, 33% Ca and 24% N), 23.5 from that at 240 cm⁻¹ (58% N and 42% Ca) and 6.65 from that at 285 cm⁻¹ (54% N and 46% Ca). The polar vibrations' mean frequency, weighted by what each adds and taken over inverse squares, is 161 cm⁻¹.", "The lowest optical vibration's kinetic energy is 43% Zr, 33% Ca and 24% N, and the highest one's 100% N.", "The structure's symmetry forbids piezoelectricity.", "The remaining notes are on the crystal's structure and ground state.", "At its size, the gap in r²SCAN is typically 20 to 40% too narrow, by our tests, and can be under half the real one."]}, "run_times": {"this_property": ["r²SCAN DFPT Γ-point phonons, permittivity and Born charges with their ground state (4 atoms, 500 k-points, further k-points of its own for the field's response): 75 s on 4 vCPUs (Intel Xeon)."]}}